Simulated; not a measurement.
{"conductor": "Pt (fcc)", "space_group": "Fm-3m (225)", "shape": "a free-standing (110) film", "atoms_in_the_bare_cut's_repeat": "Pt13", "nominal_thickness_nm_at_PBEsol's_lattice": 1.8, "series": ["The (110) films of Pt (fcc)", "Conductors' bare films of about 1.8 nm in thickness"], "about": "The ballistic conductance counts the channels that are open along the current, with the atoms at rest. It's the most that this perfect periodic structure could pass, with ideal contacts, and isn't a resistivity: a real line conducts far less once it's longer than a mean free path, and roughness can scatter its surface's states most.", "method": "Plane-wave PAW DFT in VASP, in PBEsol, r²SCAN, RPBE and PBEsol+SOC, at 450 eV, with the datasets Pt, about 15 Å of vacuum and no dipole correction. The structure is PBEsol's, and in r²SCAN and RPBE it's scaled evenly to that method's own bulk volume, without being relaxed again. PBEsol+SOC adds spin–orbit coupling to PBEsol's converged potential, without further self-consistency. The self-consistent run, which gives the work function, has a Gaussian smearing of 0.06 eV, and k-points that span 60 Å or more. In its fixed potential we took the bands and their slopes at 1836 k-points in PBEsol, on a mesh that is 3 times as fine near the Fermi level. Our own script then continued each level linearly across its cell of that mesh, found the chemical potential at 300 K, and averaged the number of open channels over the electrons' energies. The bulk's values are calculated likewise, along the same direction. The nominal thickness is that of a layer that holds the conductor's atoms at the bulk's mean volume for an atom. The excess energy is at 0 K, over as much of the bulk crystal as its atoms make. 1 fΩ m² is 10⁻¹⁵ Ω m², and one quantum is 77.5 µS.", "structure_found_by": "It's a flat cut through the crystal. It keeps PBEsol's bulk lattice along its plane, in the shortest repeat. PBEsol relaxed all its atoms, both as cut and from a shaken start with no symmetry. The shaken one ended no lower, to within 6 meV, so PBEsol then relaxed the other. Longer repeats and other packings weren't searched, so it needn't be the lowest form, and a real film might reconstruct or break up. PBEsol's relaxation has 0.1 eV of smearing, and k-points that span 40 Å or more. With those it also tried a start with parallel moments and one with mixed signs. No moment of 0.1 μB stayed that lowers the cell by 3 meV, so the final runs start with no spin.", "tests": "Our sums gave free electrons' exact conductance within 1% in one, two and three dimensions, but they can miscount at a node or a small gap, usually upwards, unless the mesh there is very fine. Several metals' bulk conductances are within about 1% of those that a second code, our DFT code, gave by another method, and CoSi's and CuAl2's within 3%. A finer mesh moved most tested bulks' by at most about 1%. In seven films, of Cu, Ru, Mo, NiAl, MoP, CoSi and NbAs, a cutoff of 600 eV, 5 Å more vacuum, denser k-points or a finer mesh for the bands moved r²SCAN's conductance by at most 1.1%, its excess energy by 0.4% and its work function by 0.03 eV (0.7%). ", "lab_check": "The conductance hasn't been checked against measurements. The work functions missed our check, on 24 clean faces of ten elements, in films of 1.5 nm or more, against Derry, Kern and Worth's recommended values (as arXiv:1902.07811 quotes them). On average r²SCAN's were 0.28 eV (5.9%) off, PBEsol's 0.20 eV (4.2%) and RPBE's 0.41 eV (8.7%), mostly too low, where our mark was 5%. Their changes between faces were 38 to 43% off, against a mark of 35%, though about 89% had the right sign.", "results": {"PBEsol": {"ballistic_conductance_along": {"[1-10]": {"in_quanta_of_2e2_over_h_per_nm_of_width": 43.1, "per_area_of_the_cross_section_per_fOhm_m2": 1.85, "the_bulk's_per_fOhm_m2": 2.14, "over_the_bulk's": 0.867, "quanta_with_the_chemical_potential_shifted_by_eV": {"-0.2": 40.7, "-0.1": 43.5, "+0.1": 37.1, "+0.2": 33.0}, "conductivity_over_the_bulk's_if_all_states_had_one_lifetime": 0.697}, "[001]": {"in_quanta_of_2e2_over_h_per_nm_of_width": 39.0, "per_area_of_the_cross_section_per_fOhm_m2": 1.68, "the_bulk's_per_fOhm_m2": 2.19, "over_the_bulk's": 0.767, "quanta_with_the_chemical_potential_shifted_by_eV": {"-0.2": 37.8, "-0.1": 41.1, "+0.1": 32.5, "+0.2": 27.3}, "conductivity_over_the_bulk's_if_all_states_had_one_lifetime": 0.57}}, "density_of_states_at_the_chemical_potential_per_eV_and_atom_of_the_conductor": 2.1, "the_bulk's_density_of_states": 2.0, "work_function_eV": 5.35, "excess_energy_eV_per_atom": 0.239, "excess_energy_per_nominal_surface_J_m2": 2.3}, "r²SCAN": {"lengths_scaled_by": 1.0068, "ballistic_conductance_along": {"[1-10]": {"in_quanta_of_2e2_over_h_per_nm_of_width": 41.5, "per_area_of_the_cross_section_per_fOhm_m2": 1.77, "the_bulk's_per_fOhm_m2": 2.03, "over_the_bulk's": 0.872, "quanta_with_the_chemical_potential_shifted_by_eV": {"-0.2": 41.3, "-0.1": 43.2, "+0.1": 35.4, "+0.2": 32.0}, "conductivity_over_the_bulk's_if_all_states_had_one_lifetime": 0.714}, "[001]": {"in_quanta_of_2e2_over_h_per_nm_of_width": 36.7, "per_area_of_the_cross_section_per_fOhm_m2": 1.57, "the_bulk's_per_fOhm_m2": 2.07, "over_the_bulk's": 0.76, "quanta_with_the_chemical_potential_shifted_by_eV": {"-0.2": 39.0, "-0.1": 40.4, "+0.1": 31.0, "+0.2": 26.3}, "conductivity_over_the_bulk's_if_all_states_had_one_lifetime": 0.572}}, "density_of_states_at_the_chemical_potential_per_eV_and_atom_of_the_conductor": 2.0, "the_bulk's_density_of_states": 1.97, "work_function_eV": 5.25, "excess_energy_eV_per_atom": 0.219, "excess_energy_per_nominal_surface_J_m2": 2.07}, "RPBE": {"lengths_scaled_by": 1.0189, "ballistic_conductance_along": {"[1-10]": {"in_quanta_of_2e2_over_h_per_nm_of_width": 41.7, "per_area_of_the_cross_section_per_fOhm_m2": 1.76, "the_bulk's_per_fOhm_m2": 2.01, "over_the_bulk's": 0.877, "quanta_with_the_chemical_potential_shifted_by_eV": {"-0.2": 40.5, "-0.1": 42.9, "+0.1": 35.0, "+0.2": 30.5}, "conductivity_over_the_bulk's_if_all_states_had_one_lifetime": 0.705}, "[001]": {"in_quanta_of_2e2_over_h_per_nm_of_width": 37.4, "per_area_of_the_cross_section_per_fOhm_m2": 1.58, "the_bulk's_per_fOhm_m2": 2.06, "over_the_bulk's": 0.768, "quanta_with_the_chemical_potential_shifted_by_eV": {"-0.2": 37.7, "-0.1": 40.2, "+0.1": 30.4, "+0.2": 25.3}, "conductivity_over_the_bulk's_if_all_states_had_one_lifetime": 0.571}}, "density_of_states_at_the_chemical_potential_per_eV_and_atom_of_the_conductor": 2.28, "the_bulk's_density_of_states": 2.21, "work_function_eV": 5.08, "excess_energy_eV_per_atom": 0.175, "excess_energy_per_nominal_surface_J_m2": 1.62}, "PBEsol+SOC": {"ballistic_conductance_along": {"[1-10]": {"in_quanta_of_2e2_over_h_per_nm_of_width": 31.3, "per_area_of_the_cross_section_per_fOhm_m2": 1.35, "the_bulk's_per_fOhm_m2": 1.76, "over_the_bulk's": 0.763, "quanta_with_the_chemical_potential_shifted_by_eV": {"-0.2": 32.2, "-0.1": 32.0, "+0.1": 28.8, "+0.2": 27.1}, "conductivity_over_the_bulk's_if_all_states_had_one_lifetime": 0.57}, "[001]": {"in_quanta_of_2e2_over_h_per_nm_of_width": 21.7, "per_area_of_the_cross_section_per_fOhm_m2": 0.935, "the_bulk's_per_fOhm_m2": 1.76, "over_the_bulk's": 0.531, "quanta_with_the_chemical_potential_shifted_by_eV": {"-0.2": 23.2, "-0.1": 22.6, "+0.1": 22.1, "+0.2": 21.4}, "conductivity_over_the_bulk's_if_all_states_had_one_lifetime": 0.271}}, "density_of_states_at_the_chemical_potential_per_eV_and_atom_of_the_conductor": 1.81, "the_bulk's_density_of_states": 1.74}}, "agreement_on_the_conductance_per_area": {"[1-10]": {"range_across_methods_as_percent_of_their_mean": 30, "it_is": "below the bulk's in every method"}, "[001]": {"range_across_methods_as_percent_of_their_mean": 51, "it_is": "below the bulk's in every method"}}, "inside_the_film": {"about": "In PBEsol. The shares of the conductance along [1-10] weigh each state by its projections on the atoms' spheres, which favour d orbitals.", "layers": 13, "spacings_of_the_top_layers_in_the_bulk_and_here_A": [[1.385, 1.175], [1.385, 1.492], [1.385, 1.358]], "percent_of_the_conductance_by_layer_from_the_top": [["Pt", 8.8], ["Pt", 8.0], ["Pt", 7.1], ["Pt", 7.3], ["Pt", 7.0], ["Pt", 7.9], ["Pt", 7.8], ["Pt", 7.9], ["Pt", 7.0], ["Pt", 7.3], ["Pt", 7.1], ["Pt", 8.0], ["Pt", 8.8]]}, "structure_in_PBEsol": {"repeat_A": [[2.7698, 0.0, 0.0], [0.0, 3.9171, 0.0]], "currents'_directions": {"[1-10]": [1.0, 0.0, 0.0], "[001]": [0.0, 1.0, 0.0]}, "atoms_A": [["Pt", 0.0, 0.0, 7.631], ["Pt", 1.385, 1.959, 8.806], ["Pt", 0.0, 0.0, 10.298], ["Pt", 1.385, 1.959, 11.655], ["Pt", 0.0, 0.0, 13.035], ["Pt", 1.385, 1.959, 14.424], ["Pt", 0.0, 0.0, 15.8], ["Pt", 1.385, 1.959, 17.176], ["Pt", 0.0, 0.0, 18.565], ["Pt", 1.385, 1.959, 19.945], ["Pt", 0.0, 0.0, 21.302], ["Pt", 1.385, 1.959, 22.794], ["Pt", 0.0, 0.0, 23.969]]}, "run_times": ["PBEsol relaxation of a bulk crystal, in VASP, 2 runs (1 atoms): 8 to 11 s each on 16 vCPUs (AMD EPYC).", "PBEsol bands of a bulk crystal, in VASP (1 atoms): 111 s on 16 vCPUs (AMD EPYC).", "r²SCAN relaxation of a bulk crystal, in VASP, 2 runs (1 atoms): 14 to 28 s each on 16 vCPUs (AMD EPYC).", "r²SCAN bands of a bulk crystal, in VASP (1 atoms): 319 s on 16 vCPUs (AMD EPYC).", "RPBE relaxation of a bulk crystal, in VASP, 2 runs (1 atoms): 6 to 22 s each on 16 vCPUs (AMD EPYC).", "RPBE bands of a bulk crystal, in VASP (1 atoms): 39 s on 16 vCPUs (AMD EPYC).", "PBEsol bands with spin–orbit coupling of a bulk crystal, in VASP (1 atoms): 564 s on 16 vCPUs (AMD EPYC).", "PBEsol relaxation of a film, in VASP, 3 runs (13 atoms): 243 to 793 s each on 16 vCPUs (AMD EPYC, Intel Xeon).", "PBEsol single point of a film, in VASP, 2 runs (13 atoms): 405 to 505 s each on 16 vCPUs (Intel Xeon).", "PBEsol bands of a film, in VASP (13 atoms): 5,034 s on 16 vCPUs (Intel Xeon).", "PBEsol single point of a bulk crystal, in VASP (1 atoms): 55 s on 16 vCPUs (AMD EPYC).", "r²SCAN bands of a film, in VASP (13 atoms): 13,227 s on 16 vCPUs (Intel Xeon).", "r²SCAN single point of a bulk crystal, in VASP (1 atoms): 62 s on 16 vCPUs (AMD EPYC).", "RPBE bands of a film, in VASP (13 atoms): 4,759 s on 16 vCPUs (Intel Xeon).", "RPBE single point of a bulk crystal, in VASP (1 atoms): 46 s on 16 vCPUs (AMD EPYC).", "PBEsol bands with spin–orbit coupling of a film, in VASP (13 atoms): 23,513 s on 16 vCPUs (Intel Xeon)."]}